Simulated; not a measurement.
{"film": "Mo", "face": "Mo(110)", "precursor": "Mo(CH2CHCHCH2)3", "co_reactants": ["H2O2"], "about": "A calculated cycle of thermal atomic layer deposition (ALD), in growth on one face of the film itself, so it says nothing of nucleation on another material. Its values are calculated, and use a measurement only where they say so. The precursor and the process may never have been tried, and volatility wasn't calculated. * marks an adsorbed species, (g) a gas and (s) a solid. Formulas show which atoms are joined, and no multiple bonds.", "caveat": "In rev-vdW-DF2's tests of this slab with Cl, CO and an adatom, a finer k-mesh than the energies' moved an energy of adsorption by up to 0.03 eV (1.5%), a wider cell (where the site was the same) by 0.02 eV (0.8%), and more held layers by 0.02 eV (0.9%), where the percentages are of those energies' mean size.", "series": ["Thermal ALD on Mo(110) with H2O2, in which the metal's precursor changes", "Thermal ALD on Mo(110) from Mo(CH2CHCHCH2)3, in which the co-reactant changes", "Thermal ALD from Mo(CH2CHCHCH2)3 and H2O2, in which the film or its face changes"], "conditions": "Mo(CH2CHCHCH2)3 at 10 Pa for 2 s, then H2O2 at 100 Pa for 10 s, each followed by 5 s in vacuum.", "method": {"slab": "The slab was cut from the crystal at rev-vdW-DF2's lattice (a = 3.149 Å), and is 6.7 Å thick, with its lowest 50% of atoms held.", "dft": "Plane-wave PAW DFT in our DFT code. Each adsorbed fragment and each step was calculated alone on a slab about 11 to 14 Å wide. Learned potentials proposed poses and paths, and rev-vdW-DF2 gave the structures and the adsorbates' harmonic vibrations. r²SCAN+rVV10, optB88-vdW and RPBE are single points on those. optB88-vdW is close kin to rev-vdW-DF2, so their agreement shows little. RPBE has no dispersion, and can leave a molecule unbound on those structures, which acts as a false barrier to its landing, so its kinetics means little for bulky precursors.", "network": "The steps were listed by rule: the loss of each ligand, the scissions of small fragments, chosen transfers of H and of ligands, and the ways to volatile products. A step outside that list may be faster. A metal complex or silane that any of our cycles doses is taken only in the pose in which it lands, even where a step makes it on the face. Some have a form that is lower by 0.2 to about 2 eV, so such a step can be far too slow. A larger ligand breaks down only by the one or two routes that a rough search with the learned potential PET-MAD found easiest, and takes H in one order. That choice matters: for one Ru precursor, adding other cycles' carbon fragments cut the growth 7 to 600 times, and the precursor's own deposition thousands of times.", "rates": "Harmonic transition-state theory, on the adsorbates' own modes less a saddle's lowest, with those under 50 cm⁻¹ raised to that, and ideal gases with their full entropy. There's no tunnelling, and equivalent paths count once. Diffusion and a molecule's landing in its adsorbed state are assumed to have no barrier. An atom joins or leaves a solid, with no barrier, as a bare adatom. On a flat face a lone one usually lies well above the solid, so the last ligand may leave more easily at a real step or island. A metal atom can also do so with one of the face's O, as at a kink, and in a further run with one halogen. Either can give etching, which may or may not be real. Where DFT's layers of a compound film's own elements, or of Al or Zn, gather into islands, atoms also pass straight between those and the solids, which can speed etching as well as growth, though a step's values are a lone adatom's. Other atoms first have to leave theirs.", "simulation": "Our own mean-field rate equations, with 15 sites a nm² and nothing fitted to measurements, ran from the clean face for up to 100 cycles. Residues can go on building up for thousands, so even a growth that isn't marked as still changing may later fall, or stop. By-products never return, one with a metal, Si or B but no C or H leaves no faster than its vapour pressure in that functional allows (where it isn't also a reactant, and the calculated solids and 100 Pa of O2 can make it up; RPBE's is often many powers of ten above the others', and can give false etching), and the face keeps its structure. In a cycle, residues stay on top and block the face, and a solid that their chemical potentials favour is only noted. The precursor was also run by itself, on the steps that all its cycles on this face share, and once more with its metal's carbides, nitrides, oxides and phosphides free to grow and one atomic layer of the film within reach. Any carbon of its own can also become graphite, with no barrier, in a third such run, and in no other. In those three its own O, and its N except on a nitride, are crowded as its other fragments are. No other solid has a surface of its own, so the model can miss the growth of an oxide that ends a real window. The cycles ended sooner only where they repeated exactly, or were very slow to integrate. Any others are marked as still changing if their deposit varied by over 5% plus 0.005 atoms a nm² in the last 30, unless they swing. A swing's mean can depend on the time steps. Bare foreign adatoms that are under 1e-20 a site name no solid, unless the face also holds islands of them, or bare carbon chains.", "crowding": "A fragment's binding weakens as in DFT's layers of it, or of one with the same two or more atoms other than H, and steeply beyond the densest, which a small cell can make too sharp for a large ligand. Any other, and NH3, is raised by the layer's spreading pressure times its van der Waals footprint, and if it's volatile by at most its binding. Any attraction in DFT's layers is left out, unless single atoms gather into islands. A gas with a calculated vapour pressure counts as volatile above 1e-4 Pa, a sharp switch that can itself start or stop the growth. Only this cycle's own layers lend their curves, so another cycle on this face may crowd the same fragment differently. A molecule that may lie on top of the layer takes almost no room, so one that evaporates slowly can pile up past a layer. A metal complex's saddle is raised as its reactants are, and any other by the mean of its two sides. There are no hydrogen bonds between unlike species, so NH3 and H2O are hindered too much. In 5678 of our rev-vdW-DF2 calculations of a fragment or a saddle in a layer of another, made after this rule was chosen, the mean rise was 0.52 eV, and 0.80 eV by this rule, whose mean error was 0.50 eV (77% of the rises' mean size). 40% of those layers were of O, CO, Cl or F, and 75% on pure metals. A full layer can jam, since a step's products need their whole size in it, which can give a false lack of growth. Growth can be very sensitive to those sizes: making one residue 7% smaller cut one cycle's a hundredfold, and giving fragments that differ only in H their own sizes, in place of one, moved some onsets by over 200 K, in several functionals alike. The model also assumes that H crowds only H, that bare metal atoms crowd only each other, that a co-reactant's own O, N, halogen, Si, B, Al or Zn species crowd only each other (but for O beside a halide or oxide precursor), and that all the rest crowd each other. In DFT's layers those groups do crowd each other. The assumption stands in for a real layer's defects and for reactions on top of it, so the groups' amounts can add up to more than a real face holds. One further run has a single group. Where a layer was calculated in two cells, and its lone fragment binds more strongly in the wider one than in the narrower, that gain is left out, as is any smaller repulsion."}, "checks_against_measurements": ["This model missed our pass mark against published processes (70% of each outcome right, and temperatures within 50 K, better than guessing their median and 75% in order). So did an earlier version, whose cases guided its changes. It ran at its own doses, on flat faces, and is fitted to no case, but wasn't built blind to any. Growth counted, self-limited or not, at any temperature that the paper tried, unless one foreign solid stayed favoured. The figures are rev-vdW-DF2's. Its new cases are too few for a pass. Of 6 processes that grew the metal, it grew it in 3, but all of those are just old cases with one more dose. In 6 that grew an oxide or a nitride, it grew no metal, but nothing else either. For 7 precursors, its temperatures of decomposition were a mean 219 K from the published ones (42% of the absolute temperature; +162 K with its sign), or 120 K (23%; +40 K) if their carbon can become graphite, against 85 K for guessing their median. Many of the published ones are only upper bounds, and one is disputed. On the old cases, which are no test of the changes, it grew the metal in 19 of the 24 that did (RPBE in 4, and rev-vdW-DF2 in 2 if every adsorbate crowds every other), and wrongly in 3 of the 11 that didn't. It was off by 78 K (16%; +58 K) in 18 lowest reported temperatures of growth, against 47 K for guessing, and by 267 K (50%; +255 K) in 8 of decomposition, or 126 K (24%; +37 K) with graphite, against 86 K. Temperatures outside 50 to 650 °C count as those ends, and without graphite 9 of the 15 precursors didn't decompose below 650 °C. Most of the processes that grew the metal burn the ligands of Ru, Rh or Ir, and none confirms the model's growth from a chloride, or of a silicide or an aluminide.", "Against the tabulated enthalpies of 26 whole reactions of 12 precursors (halides, carbonyls and RuO₄), for each molecule of precursor, the mean absolute error was 1.57 eV (47% of the mean size) in rev-vdW-DF2, 1.59 (47%) in r²SCAN+rVV10, 1.94 (57%) in optB88-vdW and 1.76 (52%) in RPBE. Every one was too far uphill in every method, so the methods' spread doesn't show this error. VASP repeated three of them in all but RPBE, and was a further 0.05 to 0.36 eV uphill (2% to 13% of the error). In rev-vdW-DF2, 93 differences between them of over 0.3 eV (5.1 on average) were 15% off, and 95% had the right sign. So rev-vdW-DF2 missed our pass mark (0.5 eV and 15%). For 3 that burn two precursors' ligands, the mean absolute error was 5.53 eV (8.9% of the mean size) in rev-vdW-DF2, 4.46 (7.1%) in r²SCAN+rVV10, 5.67 (9.1%) in optB88-vdW and 4.88 (7.8%) in RPBE. So rev-vdW-DF2 missed our pass mark (the same).", "Against 15 barriers of small molecules on Ru, Rh, Ir and NiAl, derived from measurements (three are those of functionals that match molecular beams, one of them RPBE), the mean absolute error was 0.41 eV (46% of the mean size) in rev-vdW-DF2, 0.50 (55%) in r²SCAN+rVV10, 0.35 (39%) in optB88-vdW and 0.16 (18%) in RPBE. On average rev-vdW-DF2 put the 7 from the gas 0.56 eV (77%) too low, the 5 splittings on the surface 0.29 eV (31%) too low and the 3 recombinations 0.28 eV (22%) too high. In rev-vdW-DF2, 29 differences between them of over 0.2 eV (0.87 on average) were 58% off, and 86% had the right sign. So rev-vdW-DF2 missed our pass mark (0.2 eV and 25%, with differences under 50% off and 85% right in sign). RPBE met it. Trends between faces are barely tested. No measured case had a halogen, a precursor or a large ligand, or was on Mo or a silicide.", "Against 9 binding energies of H, O and small molecules on Ru, Rh and Ir, derived from measurements, the mean absolute error was 0.33 eV (29% of the mean size) in rev-vdW-DF2, 0.49 (43%) in r²SCAN+rVV10, 0.33 (29%) in optB88-vdW and 0.29 (25%) in RPBE. In rev-vdW-DF2, all of them were too strong. RPBE's error is mostly that of NH₃ and two alkanes, which it binds too weakly or not at all. In rev-vdW-DF2, 7 differences between them of over 0.2 eV (0.61 on average) were 25% off, and 100% had the right sign. So rev-vdW-DF2 missed our pass mark (0.2 eV and 25%, with differences under 50% off and 85% right in sign). Trends between faces are barely tested. No measured case had a halogen, a precursor or a large ligand, or was on Mo or a compound."], "this_network": {"fragments": 60, "steps": {"with a saddle": 109, "with no saddle on their lowest proposed path": 1, "with an estimated top": 5, "dropped, since a fragment of theirs falls apart by itself": 3, "left out for want of a value": 1}, "layers": 11, "left_out": ["Mo(CH2CHCHCH2)3* + O* → Mo(CH2CHCHCH2)2* + CH2CHCH(CH2)O*"]}, "how_steps_are_given": "Each functional's list is the reaction energy and the barrier (electronic, in eV), and log10 of the rate constant per second at 200, 300 and 400 °C. All are for the bare face, and count from reactants that lie apart, so crowding changes them. A rate is the constant times each reactant's coverage, and a landing's is for one site at its dose's pressure. The bonds and the prefactor are rev-vdW-DF2's, and the prefactor goes with the electronic barrier at 300 °C. The lists of fastest steps rank only scissions, chosen transfers and desorption, and not additions or most other reverse steps, which may be faster.", "cycle": {"simulation": "rev-vdW-DF2's at 400 °C", "outcome": "self-limited growth, with solid MoO2 favoured", "its last cycle's balance for each Mo atom, to two figures, without traces but with side reactions, which an endless supply of gas can make huge": "Mo(CH2CHCHCH2)3(g) + 280 H2O2(g) → Mo(s) + 0.47 CH2CHCHCH2(g) + 9.6 CO2(g) + 0.51 CO(g) + 240 H2(g) + 250 O2(g) + 51 H2O(g)", "route": "One closed route along that cycle's net flows, for one unit of Mo. Others run beside it, so its net reaction needn't be the balance.", "net": {"reaction": "Mo(CH2CHCHCH2)3(g) + 12 H2O2(g) → Mo(s) + 12 CO2(g) + 21 H2(g)", "electronic energy, and free energy at 200, 300 and 400 °C with each gas at 1 bar, in eV": {"rev-vdW-DF2": [-31.41, -46.65, -49.01, -51.4], "r²SCAN+rVV10": [-31.14, -46.38, -48.74, -51.13], "optB88-vdW": [-32.06, -47.3, -49.66, -52.05], "RPBE": [-33.56, -48.8, -51.16, -53.55]}, "agreement": "The functionals agree on the sign at 300 °C, where they differ by up to 2.42 eV, or 5% of its mean size.", "by_other_methods": {"about": "Enthalpy at 298 K, partly from measurement. The gases and the solid's free atoms are in each method, in Gaussians, with rev-vdW-DF2's vibrations. The atoms condense by their elements' measured enthalpies of sublimation (CRC Handbook, 2000), and a compound forms from its elements in rev-vdW-DF2. It has no spin–orbit coupling, whose lowering of a heavy atom would put deposition further downhill. No rate or simulation uses it. Against the tabulated enthalpies of 12 reductions of gaseous halides and oxides by H₂, the mean absolute error was 0.46 eV (20% of the mean size) in ωB97M-V, 0.55 (23%) in ωB97M(2) and 0.35 (15%) in CCSD(T). So ωB97M-V missed our pass mark (0.5 eV and 15%). On the 26 reactions by which the slabs' methods were checked, the mean absolute error was 0.72 eV (21% of the mean size) in ωB97M-V, 0.85 (25%) in ωB97M(2) and 0.32 (9.4%) in CCSD(T). On the 3 that burn ligands, the mean absolute error was 1.68 eV (2.7% of the mean size) in ωB97M-V, 1.68 (2.7%) in ωB97M(2) and 0.32 (2.1%) in CCSD(T) (on the 1 that gave a value). No scored case had Rh or Ir.", "enthalpy_at_25_°C_eV": {"CCSD(T)": -35.42, "ωB97M-V": -35.26, "ωB97M(2)": -35.67}}}, "doses": [{"dose": "Mo(CH2CHCHCH2)3", "sum": "Mo(CH2CHCHCH2)3(g) → Mo(s) + 9 H2(g) + 6 C2*", "steps": [{"step": "Mo(CH2CHCHCH2)3(g) → Mo(CH2CHCHCH2)3*", "rev-vdW-DF2": [-6.94, 0.0, 3.7, 3.7, 3.6], "r²SCAN+rVV10": [-7.72, 0.0, 3.7, 3.7, 3.6], "optB88-vdW": [-6.38, 0.0, 3.7, 3.7, 3.6], "RPBE": [-3.65, 0.0, 3.7, 3.7, 3.6]}, {"step": "Mo(CH2CHCHCH2)3* → Mo(CH2CHCHCH2)2(CH2CHCCH2)* + H*", "rev-vdW-DF2": [-0.38, 0.52, 9.1, 9.9, 10.4], "r²SCAN+rVV10": [-0.42, 0.56, 8.7, 9.5, 10.1], "optB88-vdW": [-0.37, 0.55, 8.8, 9.6, 10.2], "RPBE": [-0.36, 0.55, 8.7, 9.6, 10.2], "bonds_at_the_saddle": "C–H 1.65 Å", "log10_prefactor": 14.4}, {"step": "Mo(CH2CHCHCH2)2(CH2CHCCH2)* → Mo(CH2CHCHCH2)2* + CH2CHCCH2*", "rev-vdW-DF2": [-0.36, 0.3, 10.4, 10.9, 11.2], "r²SCAN+rVV10": [-0.39, 0.3, 10.4, 10.9, 11.2], "optB88-vdW": [-0.43, 0.33, 10.1, 10.6, 11.0], "RPBE": [-0.52, 0.31, 10.3, 10.8, 11.1], "bonds_at_the_saddle": "Mo–C 3.28 Å", "log10_prefactor": 13.5}, {"step": "Mo(CH2CHCHCH2)2* → Mo(CH2CHCHCH2)(CH2CHCCH2)* + H*", "rev-vdW-DF2": [-0.32, 0.59, 8.1, 9.0, 9.6], "r²SCAN+rVV10": [-0.41, 0.62, 7.7, 8.7, 9.4], "optB88-vdW": [-0.28, 0.63, 7.7, 8.6, 9.3], "RPBE": [-0.23, 0.64, 7.5, 8.5, 9.2], "bonds_at_the_saddle": "C–H 1.67 Å", "log10_prefactor": 14.1}, {"step": "Mo(CH2CHCHCH2)(CH2CHCCH2)* → Mo(CH2CHCHCH2)* + CH2CHCCH2*", "rev-vdW-DF2": [-0.36, 0.72, 5.9, 7.2, 8.2], "r²SCAN+rVV10": [-0.39, 0.86, 4.4, 6.0, 7.2], "optB88-vdW": [-0.34, 0.63, 6.8, 8.0, 8.9], "RPBE": [-0.48, 0.67, 6.5, 7.7, 8.6], "bonds_at_the_saddle": "Mo–C 2.54 Å", "log10_prefactor": 13.6}, {"step": "Mo(CH2CHCHCH2)* → Mo* + CH2CHCHCH2*", "rev-vdW-DF2": [0.05, 0.66, 5.9, 7.2, 8.2], "r²SCAN+rVV10": [0.04, 0.72, 5.4, 6.8, 7.8], "optB88-vdW": [0.04, 0.56, 7.0, 8.1, 8.9], "RPBE": [0.0, 0.56, 7.0, 8.2, 9.0], "bonds_at_the_saddle": "Mo–C 2.94 Å", "log10_prefactor": 13.1}, {"step": "CH2CHCHCH2* → CH2CHCCH2* + H*", "rev-vdW-DF2": [-0.56, 0.35, 10.6, 11.1, 11.4], "r²SCAN+rVV10": [-0.62, 0.37, 10.4, 10.9, 11.3], "optB88-vdW": [-0.55, 0.38, 10.3, 10.8, 11.2], "RPBE": [-0.54, 0.38, 10.3, 10.8, 11.2], "bonds_at_the_saddle": "C–H 1.64 Å", "log10_prefactor": 14.2}, {"step": "CH2CHCCH2* → CH2CHCCH* + H*", "times": "3", "rev-vdW-DF2": [-0.73, 0.28, 11.3, 11.6, 11.9], "r²SCAN+rVV10": [-0.81, 0.28, 11.3, 11.6, 11.9], "optB88-vdW": [-0.67, 0.34, 10.6, 11.1, 11.5], "RPBE": [-0.69, 0.31, 11.0, 11.4, 11.7], "bonds_at_the_saddle": "C–H 1.49 Å", "log10_prefactor": 14.1}, {"step": "CH2CHCCH* → CHCHCCH* + H*", "times": "3", "rev-vdW-DF2": [-0.33, 0.51, 9.1, 9.9, 10.4], "r²SCAN+rVV10": [-0.38, 0.54, 8.8, 9.6, 10.2], "optB88-vdW": [-0.33, 0.54, 8.7, 9.5, 10.1], "RPBE": [-0.28, 0.55, 8.7, 9.5, 10.1], "bonds_at_the_saddle": "C–H 1.61 Å", "log10_prefactor": 14.3}, {"step": "CHCHCCH* → C2H2* + CHC*", "times": "3", "rev-vdW-DF2": [-0.95, 0.41, 8.9, 9.6, 10.1], "r²SCAN+rVV10": [-1.09, 0.4, 9.0, 9.7, 10.2], "optB88-vdW": [-0.95, 0.46, 8.4, 9.2, 9.8], "RPBE": [-0.97, 0.46, 8.4, 9.2, 9.8], "bonds_at_the_saddle": "C–C 1.85 Å", "log10_prefactor": 13.2}, {"step": "C2H2* → CHC* + H*", "times": "3", "rev-vdW-DF2": [-0.03, 1.07, 3.5, 5.3, 6.5], "r²SCAN+rVV10": [-0.08, 1.12, 3.0, 4.8, 6.1], "optB88-vdW": [-0.01, 1.1, 3.2, 5.0, 6.3], "RPBE": [0.01, 1.12, 3.0, 4.9, 6.2], "bonds_at_the_saddle": "C–H 1.69 Å", "log10_prefactor": 14.7}, {"step": "CHC* → C2* + H*", "times": "6", "rev-vdW-DF2": [-0.15, 1.0, 3.8, 5.5, 6.6], "r²SCAN+rVV10": [-0.21, 1.02, 3.6, 5.3, 6.5], "optB88-vdW": [-0.14, 1.05, 3.3, 5.1, 6.3], "RPBE": [-0.1, 1.05, 3.3, 5.0, 6.3], "bonds_at_the_saddle": "C–H 1.39 Å", "log10_prefactor": 14.3}, {"step": "2 H* → H2*, with no saddle by assumption", "times": "9", "note": "Many starts of H2* fell apart as they relaxed on the learned potential PET-MAD, so the simulation lets it split and rejoin with no saddle, beside any path that has one. DFT didn't test that.", "reaction_energy_eV": {"rev-vdW-DF2": 1.01, "r²SCAN+rVV10": 1.13, "optB88-vdW": 0.99, "RPBE": 0.95}}, {"step": "H2* → H2(g)", "times": "9", "rev-vdW-DF2": [0.4, 0.4, 10.5, 11.1, 11.6], "r²SCAN+rVV10": [0.49, 0.49, 9.5, 10.3, 10.9], "optB88-vdW": [0.35, 0.35, 11.0, 11.6, 11.9], "RPBE": [0.21, 0.21, 12.6, 12.8, 13.0], "log10_prefactor": 14.7}, {"step": "Mo* → Mo(s)", "reaction_energy_eV": {"rev-vdW-DF2": -1.12, "r²SCAN+rVV10": -1.18, "optB88-vdW": -1.03, "RPBE": -0.99}}]}, {"dose": "H2O2", "sum": "12 H2O2(g) + 6 C2* → 12 CO2(g) + 12 H2(g)", "steps": [{"step": "H2O2(g) → 2 OH*", "times": "12", "note": "No minimum was found for H2O2*, whose pieces stand for it.", "rev-vdW-DF2": [-6.26, 0.0, 5.1, 5.1, 5.1], "r²SCAN+rVV10": [-6.75, 0.0, 5.1, 5.1, 5.1], "optB88-vdW": [-6.33, 0.0, 5.1, 5.1, 5.1], "RPBE": [-5.25, 0.0, 5.1, 5.1, 5.1]}, {"step": "OH* → H* + O*", "times": "24", "rev-vdW-DF2": [-1.12, 0.65, 8.0, 8.9, 9.6], "r²SCAN+rVV10": [-1.17, 0.69, 7.6, 8.6, 9.3], "optB88-vdW": [-1.12, 0.7, 7.4, 8.5, 9.2], "RPBE": [-1.11, 0.64, 8.1, 9.0, 9.7], "bonds_at_the_saddle": "O–H 1.16 Å", "log10_prefactor": 14.6}, {"step": "C2* + O* → CCO*", "times": "6", "rev-vdW-DF2": [2.17, 2.7, -15.2, -10.2, -6.7], "r²SCAN+rVV10": [2.36, 2.87, -17.0, -11.7, -8.0], "optB88-vdW": [2.22, 2.74, -15.7, -10.6, -7.0], "RPBE": [1.98, 2.7, -15.2, -10.2, -6.7], "bonds_at_the_saddle": "C–O 1.58 Å", "log10_prefactor": 13.5}, {"step": "CCO* → CO* + C*", "times": "6", "rev-vdW-DF2": [-0.3, 0.84, 4.9, 6.4, 7.5], "r²SCAN+rVV10": [-0.37, 0.89, 4.4, 6.1, 7.2], "optB88-vdW": [-0.3, 0.79, 5.4, 6.9, 7.9], "RPBE": [-0.23, 0.64, 7.0, 8.2, 9.1], "bonds_at_the_saddle": "C–C 1.78 Å", "log10_prefactor": 13.9}, {"step": "C* + O* → CO*", "times": "6", "rev-vdW-DF2": [1.73, 2.56, -13.8, -9.0, -5.7], "r²SCAN+rVV10": [1.88, 2.79, -16.1, -11.0, -7.4], "optB88-vdW": [1.71, 2.54, -13.5, -8.8, -5.5], "RPBE": [1.4, 2.42, -12.3, -7.8, -4.7], "bonds_at_the_saddle": "C–O 1.88 Å", "log10_prefactor": 13.5}, {"step": "CO* + O* → CO2*", "times": "12", "rev-vdW-DF2": [1.47, 1.74, -5.9, -2.7, -0.4], "r²SCAN+rVV10": [1.56, 1.86, -7.2, -3.8, -1.3], "optB88-vdW": [1.51, 1.76, -6.1, -2.8, -0.5], "RPBE": [1.58, 1.77, -6.2, -2.9, -0.6], "bonds_at_the_saddle": "C–O 1.66 Å", "log10_prefactor": 12.6}, {"step": "CO2* → CO2(g)", "times": "12", "rev-vdW-DF2": [1.55, 1.55, 0.1, 3.0, 5.0], "r²SCAN+rVV10": [1.77, 1.77, -2.2, 1.0, 3.3], "optB88-vdW": [1.54, 1.54, 0.2, 3.1, 5.1], "RPBE": [0.58, 0.58, 10.5, 11.6, 12.3], "log10_prefactor": 16.7}, {"step": "2 H* → H2*, with no saddle by assumption", "times": "12", "values": "as above"}, {"step": "H2* → H2(g)", "times": "12", "values": "as above"}]}]}, "competing_reactions": {"fastest_steps_of_each_reactant_and_ligand": {"Mo(CH2CHCHCH2)3*": [{"step": "Mo(CH2CHCHCH2)3* → Mo(CH2CHCHCH2)2(CH2CHCCH2)* + H*", "values": "as above"}, {"step": "Mo(CH2CHCHCH2)3* → Mo(CH2CHCHCH2)2* + CH2CHCHCH2*", "rev-vdW-DF2": [-0.17, 0.88, 4.5, 6.1, 7.3], "r²SCAN+rVV10": [-0.2, 0.94, 3.8, 5.6, 6.8], "optB88-vdW": [-0.26, 0.84, 4.9, 6.5, 7.6], "RPBE": [-0.35, 0.78, 5.6, 7.0, 8.0], "bonds_at_the_saddle": "Mo–C 3.18 Å", "log10_prefactor": 13.9}, {"step": "Mo(CH2CHCHCH2)3* + O* → Mo(CH2CHCHCH2)2(CH2CHCCH2)* + OH*", "rev-vdW-DF2": [0.74, 2.7, -14.9, -10.0, -6.6], "r²SCAN+rVV10": [0.75, 2.81, -16.1, -11.0, -7.4], "optB88-vdW": [0.75, 2.71, -15.0, -10.1, -6.7], "RPBE": [0.75, 2.73, -15.2, -10.3, -6.8], "bonds_at_the_saddle": "C–H 1.53 Å, H–O 1.17 Å", "log10_prefactor": 13.7}, {"step": "Mo(CH2CHCHCH2)3* → Mo(CH2CHCHCH2)3(g)", "rev-vdW-DF2": [6.94, 6.94, -58.4, -44.8, -35.3], "r²SCAN+rVV10": [7.72, 7.72, -66.8, -51.7, -41.1], "optB88-vdW": [6.38, 6.38, -52.4, -39.8, -31.0], "RPBE": [3.65, 3.65, -23.3, -15.8, -10.6], "log10_prefactor": 16.2}], "CH2CHCHCH2*": [{"step": "CH2CHCHCH2* → CH2CHCCH2* + H*", "values": "as above"}, {"step": "CH2CHCHCH2* + O* → CH2CHCCH2* + OH*", "rev-vdW-DF2": [0.56, 1.38, -0.5, 1.9, 3.6], "r²SCAN+rVV10": [0.55, 1.47, -1.5, 1.0, 2.9], "optB88-vdW": [0.57, 1.43, -1.1, 1.4, 3.2], "RPBE": [0.57, 1.42, -1.0, 1.5, 3.2], "bonds_at_the_saddle": "C–H 1.59 Å, H–O 1.28 Å", "log10_prefactor": 14.0}, {"step": "CH2CHCHCH2* → CH2CHCHCH2(g)", "rev-vdW-DF2": [2.9, 2.9, -13.1, -7.6, -3.7], "r²SCAN+rVV10": [3.27, 3.27, -17.0, -10.8, -6.5], "optB88-vdW": [2.67, 2.67, -10.7, -5.6, -2.0], "RPBE": [1.49, 1.49, 1.9, 4.8, 6.8], "log10_prefactor": 17.9}]}, "the_precursor_alone": {"about": "One dose and purge of the precursor on the clean face at 400 °C, in rev-vdW-DF2's simulation.", "gases_given_off_less_taken_up_per_nm2": {"H2(g)": 11, "Mo(CH2CHCHCH2)3(g)": -1.2, "CH2CHCHCH2(g)": 0.034}, "left_on_each_nm2": {"C2*": 6.7, "C*": 0.86}, "one_of_its_routes": "Mo(CH2CHCHCH2)3(g) → Mo(s) + 9 H2(g) + 6 C2*", "steps": [{"step": "Mo(CH2CHCHCH2)3(g) → Mo(CH2CHCHCH2)3*", "values": "as above"}, {"step": "Mo(CH2CHCHCH2)3* → Mo(CH2CHCHCH2)2(CH2CHCCH2)* + H*", "values": "as above"}, {"step": "Mo(CH2CHCHCH2)2(CH2CHCCH2)* → Mo(CH2CHCHCH2)2* + CH2CHCCH2*", "values": "as above"}, {"step": "Mo(CH2CHCHCH2)2* → Mo(CH2CHCHCH2)(CH2CHCCH2)* + H*", "values": "as above"}, {"step": "Mo(CH2CHCHCH2)(CH2CHCCH2)* → Mo(CH2CHCHCH2)* + CH2CHCCH2*", "values": "as above"}, {"step": "Mo(CH2CHCHCH2)* → Mo* + CH2CHCHCH2*", "values": "as above"}, {"step": "CH2CHCHCH2* → CH2CHCCH2* + H*", "values": "as above"}, {"step": "CH2CHCCH2* → CH2CHCCH* + H*", "times": "3", "values": "as above"}, {"step": "CH2CHCCH* → CHCHCCH* + H*", "times": "3", "values": "as above"}, {"step": "CHCHCCH* → C2H2* + CHC*", "times": "3", "values": "as above"}, {"step": "C2H2* → CHC* + H*", "times": "3", "values": "as above"}, {"step": "CHC* → C2* + H*", "times": "6", "values": "as above"}, {"step": "2 H* → H2*, with no saddle by assumption", "times": "9", "values": "as above"}, {"step": "H2* → H2(g)", "times": "9", "values": "as above"}, {"step": "Mo* → Mo(s)", "values": "as above"}]}, "by_thermodynamics": {"about": "Each reactant's most favourable overall reaction by itself or with the film, whatever its rate, among the calculated solids and this network's gases, by rev-vdW-DF2's free energy at 300 °C.", "Mo(CH2CHCHCH2)3": {"reaction": "23 Mo(s) + Mo(CH2CHCHCH2)3(g) → 12 Mo2C(s) + 9 H2(g)", "electronic energy, and free energy at 200, 300 and 400 °C with each gas at 1 bar, in eV": {"rev-vdW-DF2": [-8.27, -14.92, -15.85, -16.83], "r²SCAN+rVV10": [-6.87, -13.52, -14.46, -15.43], "optB88-vdW": [-7.61, -14.26, -15.19, -16.16], "RPBE": [-5.24, -11.89, -12.82, -13.8]}, "agreement": "The functionals agree on the sign at 300 °C, where they differ by up to 3.03 eV, or 21% of its mean size."}, "H2O2": {"reaction": "Mo(s) + H2O2(g) → MoO2(s) + H2(g)", "electronic energy, and free energy at 200, 300 and 400 °C with each gas at 1 bar, in eV": {"rev-vdW-DF2": [-4.86, -4.71, -4.64, -4.57], "r²SCAN+rVV10": [-5.14, -4.99, -4.92, -4.85], "optB88-vdW": [-5.19, -5.03, -4.96, -4.9], "RPBE": [-3.96, -3.8, -3.73, -3.66]}, "agreement": "The functionals agree on the sign at 300 °C, where they differ by up to 1.23 eV, or 27% of its mean size."}}, "decomposition_in_the_gas": {"method": "Single points in Gaussian bases in our DFT code, on PBE0-D3(BJ) structures, for the single steps that a search with the learned potential OrbMol-v2 found likeliest. Saddles have transition-state theory's rates, and bonds that break without one a ceiling, from rejoining at every collision. The rates are for 10 Pa of the vapour in 100 Pa of N2, and are forward ones alone, so less is lost where the products rejoin. Surfaces, chains and routes of several steps aren't counted, and can be far faster. Against 5 measured rates of silanes' and aluminium alkyls' eliminations at high pressure, the rates were off by a mean factor of 18.1 in ωB97M-V, 19.8 in PBE0-D3(BJ) and 86.0 in r²SCAN-D4. As free-energy barriers, in ωB97M-V, 8 differences between them of over 0.2 eV (0.68 on average) were 29% off, and 100% had the right sign. So ωB97M-V missed our pass mark (tenfold, with differences under 50% off and 85% right in sign). No transition metal's rate was checked, nor the slowing at low pressure. These rates aren't in the simulation.", "Mo(CH2CHCHCH2)3": {"fastest_at_400_°C": "Mo(CH2CHCHCH2)3 → Mo(CH2CHCHCH2)2 + CH2CHCHCH2", "doubts": ["Some of these results are doubtful; see the notes after them."], "log10 of a ceiling on the calculated channels' forward rate per second at 200, 300 and 400 °C": {"ωB97M-V": [4.3, 6.0, 6.5], "PBE0-D3(BJ)": [4.0, 5.9, 6.5], "r²SCAN-D4": [4.0, 5.9, 6.5], "ωB97M(2)": [-1.0, 2.9, 5.4], "CCSD(T)": [1.0, 4.5, 6.1]}, "notes_on_the_results": {"doubts": ["The fastest channel, Mo(CH2CHCHCH2)3 → Mo(CH2CHCHCH2)2 + CH2CHCHCH2, needs a change of spin, so its real rate may be lower by many powers of ten.", "ωB97M-V's energy of Mo(CH2CHCHCH2)3 → Mo(CH2CHCHCH2)2 + CH2CHCHCH2 is 32 kJ/mol below CCSD(T)'s 198 (both electronic), so the main value is unsure.", "The energy of Mo(CH2CHCHCH2)3 → Mo(CH2CHCHCH2)2 + CH2CHCHCH2 by ωB97M(2) lies 47 kJ/mol outside the other functionals' 165 to 169 (all electronic). Either side may be wrong."]}}, "H2O2": {"fastest_at_400_°C": "H2O2 → 2 OH", "doubts": ["The total lacks H2O2 → H2 + O2, which has no rate but may be faster."], "log10 of a ceiling on the calculated channels' forward rate per second at 200, 300 and 400 °C": {"ωB97M-V": [-11.9, -8.1, -5.5], "PBE0-D3(BJ)": [-11.1, -7.5, -4.9], "r²SCAN-D4": [-10.5, -7.0, -4.5], "ωB97M(2)": [-12.1, -8.3, -5.6], "CCSD(T)": [-11.5, -7.8, -5.2]}}}}, "simulated_growth": {"about": "Simulated every 25 °C. Growth is the metal's atoms a nm² in the last cycle, and counts from 0.15. It's unlimited, as in chemical vapour deposition, if it's over 30 or if a dose of the precursor by itself still deposits over a quarter as much after 200 to 1,900 s of it, on the shared steps, which lack any traps or routes that this cycle's add. That deposit may then still be changing, by tenfold or more. What one reactant deposits otherwise is named at about that share, and etching is a net loss of the metal. Such rates assume an endless supply of gas. Self-limited growth needn't be saturated, since the cycle may clear the residues that stop a reactant by itself. A window is where growth is self-limited, the metal's share of the deposit is within 9 at.% of the film's, the precursor doesn't go on depositing with its residues, and no foreign solid is named. One is named only if it's favoured at the end of every dose (in unlimited growth, of the precursor's), among the elements and the incomplete set of compounds, nearly all binary, that were calculated. The face also has to hold over one atom a nm² of each of its foreign elements, even if only in whole ligands, so a solid may be favoured within a window too. Of several, the one that gains most for each of its atoms is named, though another may be more stable. Wherever growth passed those tests as self-limited, up to five cycles were also run with the precursor's dose 100 times as long, and likewise with that of any co-reactant with Al or Zn. The precursor's part of a deposit is its metal, and that co-reactant's is all the rest. Unless that part was then under 4.5 atoms a nm², or under 7.5 times the usual growth, whole runs followed with the dose 10 and 100 times as long, and one that swings gives its mean. A rise from one length to the next is steep if each usual dose's length adds over 0.15 atoms a nm², and over a quarter of the usual growth. Growth doesn't count as self-limited where that part passes 45 atoms a nm² (80 for the precursor on a metal, with a co-reactant of Si or B, or with one of Al or Zn where the precursor alone deposits under 0.15) with or after a steep rise, even if it then levels off. Where the hundredfold dose gave under 45, but over 13.5 and over 22.5 times the usual growth, a dose 1,000 times as long was run too, which counts only if its own rise is steep. All those runs start from the clean face, which a longer dose can poison sooner, so a rise can be missed. The amounts are given up to 400 °C, and not for the further runs. All four functionals put every checked deposition from a halide, a carbonyl or RuO4 too far uphill, by about half of its enthalpy's mean size, so a lack of growth, or etching, may be false even where they agree.", "doubt": "As the precursor lands, a ligand already lets go of much of its hold on the metal, so its binding includes that, and its first barriers aren't those of the whole molecule. Whether a search finds such a form is partly chance, and can make similar precursors' binding differ by over 2 eV. The precursor's carbon has no sink in the model's main runs, so any that stays shuts the face, and limits the growth by assumption. A lack of deposition by the precursor alone, or a window's upper end, is therefore no sign that it's stable. In the other limit, if its carbon can also become graphite with no barrier, which may be too easy, the precursor alone first goes on depositing at 125 °C in rev-vdW-DF2. Only bare C atoms and chains become graphite, so any other fragments can jam the face, and delay that by over 100 K. Near or below the simulated amounts of O*, DFT's layers rebuild the face or react, so their saturation is unsure, and a real face may go on reacting.", "rev-vdW-DF2": {"outcomes": {"50 to 350 °C": "no growth of Mo, with solid MoO2 favoured", "375 to 400 °C": "self-limited growth, with solid MoO2 favoured", "425 to 650 °C": "self-limited growth"}, "°C": [100, 150, 200, 250, 300, 350, 400], "Mo in a cycle": [0, 0, 0, 0, 0, 0, 1.4], "Mo from the precursor alone, with no sink for its carbon": [0.028, 0, 0, 0, 0, 0, 0], "Mo from the precursor alone, if its residues can form solids, and its carbon graphite, with no barrier": [0.13, 3.5, 5.6, 1800, 140000, 130000, 130000], "C left in broken ligands by its first dose": [9.1, 14, 14, 14, 14, 14, 14], "at_350_°C_where_the_cycles_give_no_growth": {"left_on_each_nm2": {"O*": 16, "MoO(CH2CHCHCH2)*": 2.2}}}, "r²SCAN+rVV10": {"outcomes": {"50 to 400 °C": "no growth of Mo, with solid MoO2 favoured", "425 to 450 °C": "self-limited growth, with solid MoO2 favoured", "475 to 650 °C": "self-limited growth"}, "°C": [100, 150, 200, 250, 300, 350, 400], "Mo in a cycle": [0, 0, 0, 0, 0, 0, 0], "Mo from the precursor alone, with no sink for its carbon": [0, 0, 0, 0, 0, 0, 0], "Mo from the precursor alone, if its residues can form solids, and its carbon graphite, with no barrier": [0, 3.4, 3.5, 8.1, 1800, 130000, 130000], "C left in broken ligands by its first dose": [8.7, 11, 14, 14, 14, 14, 14], "at_400_°C_where_the_cycles_give_no_growth": {"left_on_each_nm2": {"O*": 15, "MoO(CH2CHCHCH2)*": 2.3}}}, "optB88-vdW": {"outcomes": {"50 to 350 °C": "no growth of Mo, with solid MoO2 favoured", "375 to 400 °C": "self-limited growth, with solid MoO2 favoured", "425 to 650 °C": "self-limited growth"}, "°C": [100, 150, 200, 250, 300, 350, 400], "Mo in a cycle": [0, 0, 0, 0, 0, 0, 1.8], "Mo from the precursor alone, with no sink for its carbon": [0, 0, 0, 0, 0, 0, 0], "Mo from the precursor alone, if its residues can form solids, and its carbon graphite, with no barrier": [2.7, 3.7, 780, 15000, 120000, 130000, 130000], "C left in broken ligands by its first dose": [14, 14, 14, 14, 14, 14, 14], "at_350_°C_where_the_cycles_give_no_growth": {"left_on_each_nm2": {"O*": 16, "MoO(CH2CHCHCH2)*": 2.2}}}, "RPBE": {"outcomes": {"50 to 275 °C": "no growth of Mo, with solid Mo4O11 favoured", "300 to 325 °C": "self-limited growth, with solid Mo4O11 favoured", "350 to 650 °C": "self-limited growth"}, "°C": [100, 150, 200, 250, 300, 350, 400], "Mo in a cycle": [0, 0, 0, 0, 1.4, 1.5, 1.5], "Mo from the precursor alone, with no sink for its carbon": [0, 0, 0, 0, 0, 0, 0], "Mo from the precursor alone, if its residues can form solids, and its carbon graphite, with no barrier": [4.9, 120, 2100, 20000, 110000, 130000, 130000], "earlier_cycles_that_did_grow_where_the_last_doesn't,_if_ten_or_more": {"125 °C": 12, "150 °C": 28, "175 °C": 39, "200 °C": 44, "225 °C": 40, "250 °C": 45, "275 °C": 58}, "C left in broken ligands by its first dose": [12, 12, 12, 12, 12, 12, 12], "at_275_°C_where_the_cycles_give_no_growth": {"left_on_each_nm2": {"O*": 14, "MoO(CH2CHCHCH2)*": 2.2}}}, "rev-vdW-DF2, if every adsorbate crowds every other": {"50 to 125 °C": "no growth of Mo, with solid MoO2 favoured", "150 °C": "no growth of Mo, with solid C favoured", "175 to 650 °C": "no growth of Mo, with solid MoO2 favoured"}}, "one_simulated_cycle": {"about": "Cycle 3 of rev-vdW-DF2's simulation at 400 °C, on each nm². Only the largest amounts are given.", "doses": [{"dose": "Mo(CH2CHCHCH2)3", "gases_given_off_less_taken_up": {"H2(g)": 11, "Mo(CH2CHCHCH2)3(g)": -1.4, "CO(g)": 0.73, "CH2CHCHCH2(g)": 0.68, "CO2(g)": 0.21}, "left_after_its_purge": {"O*": 14, "C2*": 6.2, "C*": 1.4}}, {"dose": "H2O2", "gases_given_off_less_taken_up": {"H2O2(g)": -410, "O2(g)": 360, "H2(g)": 340, "H2O(g)": 73, "CO2(g)": 14}, "left_after_its_purge": {"O*": 15}}]}, "simulated_window_up_to_400_°C": {"rev-vdW-DF2": "none", "r²SCAN+rVV10": "none", "optB88-vdW": "none", "RPBE": "350 to 400 °C", "agreement": "The functionals disagree on whether there is one.", "rev-vdW-DF2, if every adsorbate crowds every other": "none", "rev-vdW-DF2, if the steps whose tops weren't found have no barrier": "none", "what the precursor's own deposition leaves of each window if its carbon can also become graphite with no barrier": {"RPBE": "none"}, "self-limited growth, without the window's other conditions": {"rev-vdW-DF2": "375 to 400 °C", "r²SCAN+rVV10": "none", "optB88-vdW": "375 to 400 °C", "RPBE": "300 to 400 °C"}}}